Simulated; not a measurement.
{"material": "amorphous Si₅₉Mg₂₈Zr₈Y₅ oxynitride with 15% N", "family": "silicate glasses and oxynitrides", "design": {"base": "Si", "second": "Zr", "second_percent": 8, "third": "Mg", "third_percent": 28, "fourth": "Y", "fourth_percent": 5, "nitrogen": 15}, "nominal_atomic_percent": {"Mg": 10.87, "N": 9.18, "O": 52.01, "Si": 22.9, "Y": 1.94, "Zr": 3.1}, "method": "One cell of this glass, which learned potentials quenched from the melt and DFT then relaxed. One cell's values scatter about the glass's. Springs kept the hot anions from pairing. So fast a quench leaves more disorder than a real glass has, and the composition may really crystallise or unmix. VASP then calculated the cells in r²SCAN+rVV10 at one k-point, without spin. A cell counts as relaxed if no force is over 0.15 eV/Å. A learned potential proposes how the ions follow a strain or a field, and directions in which it slides are pinned. That can leave one cell's modulus a fifth too high. The moduli are Voigt's averages, an upper bound. Neighbours are counted within 1.32 times the cation's usual distance to its three nearest anions, and their means are over the cations. The mean bond length averages each kind of bond's median. The formation energy is from the elements' crystals and molecules, whose runs had their own cutoff and k-meshes, with no correction. The electrons' responses are plain r²SCAN's. The spectrum is of independent electrons on a finer mesh, with the empty bands raised by HSE06's shift. Tauc's line is fitted where α is 30,000 to 200,000 per cm, and no gap is given where it ends well below the cells' lowest transitions. The index is at 633 nm, from ε∞ in a finite field, with that spectrum's dispersion.", "check_against_measurements": {"summary": "Against measurements on dense films and bulk glasses of oxides and oxynitrides, this method's mean error, and its root-mean-square error in a change, were: density 1% low and 5% (45 cases); Young's modulus 18% low and 21% (29 cases); index 1% high and 3% (34 cases); dielectric constant κ 3% low and 37% (76 cases); Tauc gap 13% low and 23% (31 cases, and 1 with no value). Over amorphous materials of all sorts, they were 1% high and 2% for 50 bond lengths, and 1% high and 13% for 53 coordination numbers. No formation energy or thermal conductivity was compared.", "properties": {"density": {"bar": "met", "least_change_taken_as_resolved": "12%"}, "Young's modulus": {"bar": "missed, with an error in a change of 21% (23% among films), against a bar of 11% and 64% for predicting no change", "least_change_taken_as_resolved": "26%"}, "refractive index": {"bar": "missed, with an error in a change of 4.1% among films, against a bar of 3.5% and 19% for predicting no change", "least_change_taken_as_resolved": "7%"}, "dielectric constant κ": {"bar": "missed, with an error in a change of 37% (45% among films), against a bar of 15% and 90% for predicting no change", "least_change_taken_as_resolved": "45%"}, "Tauc gap": {"bar": "missed, with an error in a change of 23%, against a bar of 9% and 39% for predicting no change", "least_change_taken_as_resolved": "26%"}, "mean bond length": {"bar": "missed, with an error in a change of 2.7% among films, against a bar of 2% and 22% for predicting no change", "least_change_taken_as_resolved": "4%"}, "mean coordination number": {"bar": "missed, with an error in a change of 13% (15% among films), against a bar of 10% and 69% for predicting no change", "least_change_taken_as_resolved": "17%"}}}, "atoms_in_the_cell": {"Mg": 11, "N": 8, "O": 52, "Si": 22, "Y": 2, "Zr": 3}, "density_g_per_cm3": 3.098, "youngs_modulus_gpa": 94.183, "mean_coordination": 4.5, "mean_bond_length_angstrom": 1.866, "formation_energy_ev_per_atom": -2.808, "static_dielectric_constant": 8.917, "refractive_index": 1.706, "bulk_modulus_gpa": 74.471, "shear_modulus_gpa": 36.527, "electronic_dielectric_constant": 2.853, "hse06_gap_between_levels_at_gamma_ev": 5.218, "failures": [], "structure_from_the_learned_potential": {"cubic_cell_side_angstrom": 10.732, "positions_angstrom": {"Mg": [[0.702, 6.215, 0.881], [6.186, 4.168, 8.715], [6.827, 6.38, 6.016], [2.287, 4.408, 2.823], [4.807, 9.144, 8.038], [8.734, 7.912, 4.356], [10.692, 10.498, 8.414], [5.349, 6.401, 0.273], [1.461, 7.147, 8.892], [1.289, 3.772, 7.548], [3.203, 8.416, 2.647]], "N": [[8.893, 10.567, 6.752], [5.724, 10.021, 1.233], [2.352, 8.176, 4.8], [4.397, 5.211, 9.452], [8.222, 10.003, 1.669], [9.74, 1.915, 2.166], [2.274, 2.647, 6.101], [6.8, 1.746, 2.138]], "O": [[8.334, 1.038, 4.196], [3.909, 1.194, 0.815], [8.759, 5.805, 1.664], [4.413, 10.486, 9.445], [3.122, 9.465, 0.907], [1.279, 2.051, 0.767], [1.299, 5.645, 6.791], [10.603, 6.839, 4.897], [4.921, 7.805, 9.606], [9.788, 4.512, 5.771], [4.062, 4.595, 6.656], [1.37, 7.108, 2.623], [6.335, 5.482, 2.497], [3.003, 4.84, 4.504], [9.367, 6.749, 10.019], [10.396, 8.947, 3.759], [0.642, 10.045, 1.307], [0.594, 4.355, 1.903], [9.573, 6.488, 7.35], [7.169, 7.642, 0.587], [1.67, 10.409, 9.604], [1.318, 7.891, 10.697], [4.734, 2.648, 4.857], [4.059, 9.95, 3.849], [10.524, 1.59, 5.251], [9.602, 1.215, 9.167], [5.174, 6.683, 4.671], [8.117, 8.458, 8.386], [5.3, 6.871, 7.203], [6.743, 8.109, 3.065], [2.511, 3.141, 8.983], [9.925, 3.492, 10.67], [1.651, 5.432, 9.932], [3.058, 7.221, 7.856], [9.98, 3.655, 8.053], [1.889, 0.177, 4.778], [4.505, 7.104, 2.046], [3.21, 3.851, 0.688], [6.992, 5.384, 10.292], [1.188, 0.695, 7.28], [6.402, 10.096, 7.456], [3.65, 10.003, 6.607], [0.017, 8.458, 8.451], [7.799, 3.042, 9.081], [5.421, 2.171, 8.178], [8.176, 3.72, 3.392], [8.263, 2.379, 6.468], [8.025, 6.125, 4.295], [7.419, 4.788, 7.102], [2.968, 2.502, 2.775], [7.616, 8.241, 5.853], [7.107, 0.702, 10.233]], "Si": [[2.803, 2.333, 1.188], [3.562, 3.551, 5.483], [1.305, 1.312, 5.802], [4.347, 10.381, 0.297], [8.222, 2.175, 2.931], [1.611, 9.451, 0.138], [5.648, 6.827, 3.151], [9.034, 1.116, 5.704], [0.882, 7.802, 4.009], [6.951, 8.871, 1.627], [10.727, 2.978, 1.259], [3.027, 9.758, 5.128], [8.742, 3.907, 6.887], [10.554, 5.879, 6.199], [7.047, 0.478, 1.072], [8.089, 6.304, 0.22], [2.942, 4.441, 9.87], [9.436, 7.569, 8.564], [7.775, 9.338, 7.01], [7.892, 5.236, 2.983], [4.437, 6.662, 8.591], [9.368, 2.766, 9.348]], "Y": [[4.8, 1.271, 3.275], [3.195, 1.148, 8.184]], "Zr": [[3.486, 6.388, 5.916], [7.068, 1.199, 8.338], [10.002, 10.581, 2.498]]}}, "structure_relaxed_by_dft": {"cubic_cell_side_angstrom": 10.693, "positions_angstrom": {"Mg": [[0.702, 6.195, 0.893], [6.152, 4.166, 8.703], [6.801, 6.36, 6.008], [2.336, 4.386, 2.786], [4.818, 9.108, 7.986], [8.672, 7.896, 4.32], [10.644, 10.451, 8.356], [5.338, 6.369, 0.289], [1.429, 7.101, 8.86], [1.289, 3.755, 7.516], [3.168, 8.375, 2.623]], "N": [[8.926, 10.493, 6.707], [5.721, 9.979, 1.227], [2.322, 8.144, 4.816], [4.377, 5.197, 9.432], [8.218, 9.978, 1.645], [9.709, 1.929, 2.17], [2.272, 2.655, 6.05], [6.776, 1.752, 2.117]], "O": [[8.297, 1.009, 4.175], [3.907, 1.18, 0.785], [8.733, 5.757, 1.671], [4.429, 10.44, 9.388], [3.125, 9.406, 0.879], [1.272, 2.05, 0.754], [1.273, 5.622, 6.771], [10.547, 6.795, 4.859], [4.918, 7.787, 9.596], [9.726, 4.473, 5.741], [4.045, 4.596, 6.645], [1.369, 7.119, 2.606], [6.304, 5.445, 2.496], [3.017, 4.838, 4.475], [9.337, 6.71, 9.975], [10.34, 8.924, 3.763], [0.68, 10.021, 1.332], [0.615, 4.355, 1.909], [9.499, 6.453, 7.311], [7.16, 7.597, 0.587], [1.665, 10.374, 9.555], [1.279, 7.865, 10.653], [4.757, 2.659, 4.842], [4.036, 9.896, 3.822], [10.482, 1.613, 5.214], [9.587, 1.198, 9.163], [5.161, 6.679, 4.666], [8.068, 8.441, 8.368], [5.279, 6.876, 7.19], [6.75, 8.074, 3.054], [2.493, 3.128, 8.959], [9.878, 3.501, 10.639], [1.638, 5.409, 9.919], [3.035, 7.198, 7.849], [9.948, 3.621, 8.014], [1.868, 0.176, 4.745], [4.494, 7.087, 2.037], [3.212, 3.834, 0.712], [6.965, 5.345, 10.25], [1.173, 0.716, 7.243], [6.387, 10.09, 7.379], [3.637, 9.977, 6.579], [0.011, 8.417, 8.389], [7.772, 3.039, 9.034], [5.36, 2.197, 8.163], [8.134, 3.694, 3.437], [8.212, 2.338, 6.453], [7.981, 6.102, 4.3], [7.363, 4.757, 7.074], [2.952, 2.457, 2.779], [7.58, 8.208, 5.833], [7.077, 0.709, 10.178]], "Si": [[2.799, 2.303, 1.186], [3.569, 3.556, 5.46], [1.302, 1.328, 5.763], [4.353, 10.326, 0.282], [8.187, 2.168, 2.926], [1.607, 9.417, 0.134], [5.635, 6.806, 3.146], [9.009, 1.093, 5.676], [0.863, 7.782, 4.004], [6.952, 8.841, 1.61], [10.691, 2.986, 1.263], [3.007, 9.72, 5.105], [8.689, 3.873, 6.869], [10.489, 5.843, 6.165], [7.035, 0.484, 1.057], [8.069, 6.254, 0.223], [2.932, 4.422, 9.851], [9.383, 7.539, 8.525], [7.765, 9.313, 6.973], [7.862, 5.202, 2.994], [4.417, 6.649, 8.582], [9.338, 2.748, 9.322]], "Y": [[4.801, 1.26, 3.285], [3.158, 1.124, 8.173]], "Zr": [[3.472, 6.389, 5.904], [6.996, 1.217, 8.292], [9.984, 10.566, 2.507]]}}, "run_times": ["melt and quench on the learned potential PET-MAD-S 1.6 (with VASP's single points, to correct its pressure), 6 runs (98 to 103 atoms): 5,332 to 7,628 s each on 4 vCPUs (AMD EPYC).", "r²SCAN+rVV10 relaxation in VASP, 6 runs (98 to 103 atoms): 215 to 417 s each on 16 vCPUs (AMD EPYC, Intel Xeon).", "r²SCAN response to a field in VASP, 4 runs (98 to 103 atoms): 1,210 to 3,210 s each on 16 vCPUs (AMD EPYC).", "r²SCAN+rVV10 force constants in VASP, 4 runs (98 to 103 atoms): 590 to 845 s each on 16 vCPUs (AMD EPYC, Intel Xeon).", "r²SCAN+rVV10 elastic constants in VASP, 6 runs (98 to 103 atoms): 575 to 919 s each on 16 vCPUs (AMD EPYC).", "HSE06 levels in VASP, 4 runs (98 to 103 atoms): 138 to 274 s each on 16 vCPUs (AMD EPYC, Intel Xeon).", "r²SCAN optical spectrum in VASP, 4 runs (98 to 103 atoms): 423 to 768 s each on 16 vCPUs (AMD EPYC, Intel Xeon).", "r²SCAN response to a field in VASP (again, by damped steps, as the Born charges had missed their sum rule) (103 atoms): 2,759 s on 16 vCPUs (AMD EPYC)."]}